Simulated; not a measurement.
{"formula": "Ca13Rh2", "space_group": "P-1", "property": "relaxed structure and formation energy", "method": {"name": "r²SCAN", "program": "dft", "known_error": "On alloys and other crystals with few anions or none in our tests, it missed measured formation enthalpies by 0.05 eV per atom and volumes by 1.5% on average. Its competing phases and elements may have used any of our builds. Put on one zero, their energies agreed within 0.13 meV per atom in nine of ten, but about one magnetic run in fifty ended in another state."}, "notes": ["A learned potential took the relaxation's first steps, and DFT finished it. No distortion of lower symmetry was looked for, except any that an order of spins or orbitals brings, so the crystal may be unstable against one.", "The hull is built from a list of measured and predicted phases of these elements, in the same method. Most of those were relaxed by a learned potential and then loosely by DFT, which in a few left the potential's cell as it was.", "In our tests the cohesive energies of 22 transition metals missed by 0.4 eV per atom on average, and a compound carries its elements' errors in proportion.", "The states at the Fermi level are averaged over about 0.1 eV.", "A label such as Ca1 counts that element's sites, in the structure's order.", "The formation energy is relative to fcc Ca and fcc Rh.", "Our list of phases has no other structure of this formula, so none was compared."], "values": {"formation_energy_eV_per_atom": -0.166, "energy_above_hull_meV_per_atom": 6, "cohesive_energy_eV_per_atom": 2.7, "band_gap_eV": 0.0, "states_at_fermi_level_per_eV_per_atom": 0.87, "unenhanced_sommerfeld_coefficient_mJ_per_K2_per_mol_of_atoms": 2.05, "density_g_per_cm3": 2.11, "volume_Å3_per_atom": 38.12, "magnetic_order": "none", "dimensions_of_bonding": 3, "is_polar": false, "nearest_neighbours_Å": {"Ca–Rh": 2.75, "Ca–Ca": 3.87}, "neighbours": {"Ca1": "2 Rh at 2.81 Å (180° apart) and 12 Ca at 3.93 to 3.98 Å", "Ca2, Ca3, Ca5, Ca6 and Ca7": "1 Rh at 2.75 to 2.76 Å and 12 Ca at 3.87 to 4.05 Å", "Ca4": "12 Ca at 3.95 to 4.03 Å [cuboctahedron]", "Rh": "6 Ca (4 at 2.75, 1 at 2.76 and 1 at 2.81 Å) [octahedron]"}, "lowest_mixture_of_other_formulas": [{"formula": "Ca5Rh", "space_group": "Pnma", "share_of_atoms": 0.8, "formation_energy_eV_per_atom": -0.215, "structure_is_from": "the Materials Project"}, {"formula": "Ca", "share_of_atoms": 0.2}], "energy_above_that_mixture_meV_per_atom": 6}, "structure": {"cell": {"a": 6.852, "b": 8.876, "c": 10.484, "alpha": 65.03, "beta": 83.72, "gamma": 82.32}, "sites": [["Ca", "1a", 0, 0, 0], ["Ca", "2i", 0.0814, 0.8505, 0.6933], ["Ca", "2i", 0.147, 0.6958, 0.3833], ["Ca", "2i", 0.2305, 0.5403, 0.0763], ["Ca", "2i", 0.3052, 0.3799, 0.7685], ["Ca", "2i", 0.38, 0.2285, 0.4659], ["Ca", "2i", 0.4645, 0.0734, 0.1559], ["Rh", "2i", 0.1935, 0.1147, 0.7309]], "relaxed_in": "r²SCAN", "before_relaxation": {"source": "a calculated one from the Alexandria database", "space_group": "P-1", "cell": {"a": 6.789, "b": 8.816, "c": 10.426, "alpha": 65.25, "beta": 83.96, "gamma": 82.19}, "sites": [["Ca", "1a", 0, 0, 0], ["Ca", "2i", 0.0786, 0.8481, 0.6917], ["Ca", "2i", 0.1527, 0.6918, 0.385], ["Ca", "2i", 0.2294, 0.5428, 0.0747], ["Ca", "2i", 0.306, 0.3823, 0.7693], ["Ca", "2i", 0.3828, 0.2288, 0.4623], ["Ca", "2i", 0.4597, 0.0753, 0.1543], ["Rh", "2i", 0.1941, 0.1155, 0.7287]]}}, "notes_on_the_results": {"notes": ["The relaxed crystal is itself among the listed phases, one from Alexandria.", "The relaxation ended with a net 0.26 μB in its cell of 15 atoms, which counts as only a trace, so the final run had no spin."]}, "run_times": {"relaxation_and_ground_state": ["The learned potential PET-MAD, first guess at the structure, which DFT may not use (15 atoms): 12 s on 4 vCPUs (AMD EPYC).", "r²SCAN single point, 3 runs (15 atoms): from 9 s (60 k-points, light settings) to 27 s (60 k-points, spin-polarised, light settings) on 16 vCPUs (AMD EPYC), summing to 57 s.", "r²SCAN relaxation, 3 runs (15 atoms): from 38 s (180 k-points, 4 steps) to 2.4 min (72 k-points, spin-polarised, 5 steps) on 16 vCPUs (AMD EPYC), summing to 5.1 min.", "r²SCAN single point with band energies (15 atoms, 96 k-points, bands at 259 k-points): 31 s on 16 vCPUs (AMD EPYC).", "Together these used 1.8 vCPU-hours."]}}